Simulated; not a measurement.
{"series": "Exchange of hydroxide, oxide or water for NH₂OH, to give Zr(IV) with 1 × hydroxylamine, at a net charge of q", "what_changes": "the net charge q, by protons", "about": "These values are gathered from the members' own records, and the series may have further members that aren't given here. A pair of members is compared in the methods that have both. The methods disagree on it if two put it in opposite orders, each by more than any stated margin, and it's otherwise too close to tell if one is within that margin. Signs are counted likewise. A percentage is null where the mean size is within the margin. Agreement between methods doesn't show that they're right.", "quantities": [{"quantity": "log₁₀ K of exchange, with 12 outer waters", "methods_and_checks": ["Single points in def2-TZVPD and SMD water, with any CCSD(T) in a local approximation (DLPNO) and near its basis limit, on B3LYP-D4's structures and vibrations of the lowest forms that a learned potential proposed, at 25 °C. Any CCSD(T) has ωB97M-V's outer waters. All methods share their arrangements, which scatter by about 6 kJ/mol a solute, so small differences between members may be chance. We found too few measured constants of this sort to check it. As a rough guide, this is the check of our binding constants. Against 553 binding constants that were measured, or follow from measured constants, ωB97M-V's values with 12 outer waters were 2.5 powers of ten off on average (50% of their mean size), with a mean error of +1.8."], "members": [{"member": "q = +2", "note": "[Zr(OH)₂(H₂O)₆]²⁺ + NH₂OH ⇌ [Zr(NH₂O)(OH)(H₂O)₅]²⁺ + 2 H₂O.", "ωB97M-V": 5.6, "PBE0-D3(BJ)": 9.0, "r²SCAN-D4": 7.2, "CCSD(T)": 7.1}, {"member": "q = 0", "note": "[Zr(OH)₄(H₂O)₂] + NH₂OH ⇌ [Zr(NH₂O)(OH)₃(H₂O)₂] + H₂O.", "ωB97M-V": 3.7, "PBE0-D3(BJ)": 3.9, "r²SCAN-D4": 3.8, "CCSD(T)": 4.1}], "agreement": {"margin": 0.5, "all methods": {"on_each_member's_sign": {"agree": 2, "disagree": 0}, "on_each_pair's_order": {"agree": 1, "disagree": 0}}, "PBE0-D3(BJ) against ωB97M-V": {"on_each_member's_sign": {"agree": 2, "disagree": 0}, "on_each_pair's_order": {"agree": 1, "disagree": 0}, "mean_difference": 1.8, "mean_absolute_difference_as_percent_of_the_mean_size": 38.7, "mean_absolute_difference_in_changes_between_members_as_percent_of_their_mean_size": 168.4}, "r²SCAN-D4 against ωB97M-V": {"on_each_member's_sign": {"agree": 2, "disagree": 0}, "on_each_pair's_order": {"agree": 1, "disagree": 0}, "mean_difference": 0.85, "mean_absolute_difference_as_percent_of_the_mean_size": 18.3, "mean_absolute_difference_in_changes_between_members_as_percent_of_their_mean_size": 78.9}, "CCSD(T) against ωB97M-V": {"on_each_member's_sign": {"agree": 2, "disagree": 0}, "on_each_pair's_order": {"agree": 1, "disagree": 0}, "mean_difference": 0.95, "mean_absolute_difference_as_percent_of_the_mean_size": 20.4, "mean_absolute_difference_in_changes_between_members_as_percent_of_their_mean_size": 57.9}}}, {"quantity": "log₁₀ K of exchange, with no outer waters", "methods_and_checks": ["Single points in def2-TZVPD and SMD water, with any CCSD(T) in a local approximation (DLPNO) and near its basis limit, on B3LYP-D4's structures and vibrations of the lowest forms that a learned potential proposed, at 25 °C. Each species' form was chosen by ωB97M-V, allowing for outer waters, and so needn't be its lowest without them, or in another method. We found too few measured constants of this sort to check it. As a rough guide, this is the check of our binding constants. Against 553 binding constants that were measured, or follow from measured constants, ωB97M-V's values with no outer waters were 9.3 powers of ten off on average (185% of their mean size), with a mean error of +9.3."], "members": [{"member": "q = +2", "note": "[Zr(OH)₂(H₂O)₆]²⁺ + NH₂OH ⇌ [Zr(NH₂O)(OH)(H₂O)₅]²⁺ + 2 H₂O.", "ωB97M-V": 7.3, "PBE0-D3(BJ)": 9.3, "r²SCAN-D4": 8.3, "LC-ωPBE-D3(BJ)": 9.0, "CCSD(T)": 8.8}, {"member": "q = 0", "note": "[Zr(OH)₄(H₂O)₂] + NH₂OH ⇌ [Zr(NH₂O)(OH)₃(H₂O)₂] + H₂O.", "ωB97M-V": 1.4, "PBE0-D3(BJ)": 2.0, "r²SCAN-D4": 2.6, "LC-ωPBE-D3(BJ)": 1.6, "CCSD(T)": 1.8}], "agreement": {"margin": 0.5, "all methods": {"on_each_member's_sign": {"agree": 2, "disagree": 0}, "on_each_pair's_order": {"agree": 1, "disagree": 0}}, "PBE0-D3(BJ) against ωB97M-V": {"on_each_member's_sign": {"agree": 2, "disagree": 0}, "on_each_pair's_order": {"agree": 1, "disagree": 0}, "mean_difference": 1.3, "mean_absolute_difference_as_percent_of_the_mean_size": 29.9, "mean_absolute_difference_in_changes_between_members_as_percent_of_their_mean_size": 23.7}, "r²SCAN-D4 against ωB97M-V": {"on_each_member's_sign": {"agree": 2, "disagree": 0}, "on_each_pair's_order": {"agree": 1, "disagree": 0}, "mean_difference": 1.1, "mean_absolute_difference_as_percent_of_the_mean_size": 25.3, "mean_absolute_difference_in_changes_between_members_as_percent_of_their_mean_size": 3.4}, "LC-ωPBE-D3(BJ) against ωB97M-V": {"on_each_member's_sign": {"agree": 2, "disagree": 0}, "on_each_pair's_order": {"agree": 1, "disagree": 0}, "mean_difference": 0.95, "mean_absolute_difference_as_percent_of_the_mean_size": 21.8, "mean_absolute_difference_in_changes_between_members_as_percent_of_their_mean_size": 25.4}, "CCSD(T) against ωB97M-V": {"on_each_member's_sign": {"agree": 2, "disagree": 0}, "on_each_pair's_order": {"agree": 1, "disagree": 0}, "mean_difference": 0.95, "mean_absolute_difference_as_percent_of_the_mean_size": 21.8, "mean_absolute_difference_in_changes_between_members_as_percent_of_their_mean_size": 18.6}}}, {"quantity": "the product's shortest bond from the centre to that ligand, in Å", "methods_and_checks": ["B3LYP-D4 in C-PCM water, with no outer waters. Each species' form was chosen by ωB97M-V, allowing for outer waters, and so needn't be its lowest without them, or in another method."], "members": [{"member": "q = +2", "note": "In [Zr(NH₂O)(OH)(H₂O)₅]²⁺.", "B3LYP-D4": 2.051}, {"member": "q = 0", "note": "In [Zr(NH₂O)(OH)₃(H₂O)₂].", "B3LYP-D4": 2.083}]}]}